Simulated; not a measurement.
{"formula": "V5Se2S6", "space_group": "C2/m", "property": "band gap", "method": {"name": "HSE06, without phonons or spin–orbit coupling", "program": "dft", "known_error": "In our tests on 44 magnetic insulators of 3d metals, HSE06 missed the measured gap, mostly an edge of absorption, by 0.7 eV on average, and was usually too wide."}, "notes": ["The least direct gap is taken within one spin.", "HSE06's band edges were sought on its k-mesh, at points where the ground state's bands lie at or near their edges, and where its own levels pointed to a narrower gap. So a place that symmetry doesn't fix is usually taken from those bands, and is only rough.", "HSE06 can open a false gap in a magnetic chalcogenide, pnictide or intermetallic compound of V, Cr, Fe, Co or Ni that is really a metal, or make a real gap far too wide: in one of our tests three times the measured one.", "Coordinates of k are in the reciprocal axes of the conventional cell.", "The remaining notes are on the crystal's structure and ground state.", "r²SCAN can choose the wrong magnetic order, or give one to a crystal that really has none."], "caution": "The crystal's structure or ground state is in some doubt; see the notes after the results.", "structure": {"cell": {"a": 11.406, "b": 7.019, "c": 8.175, "beta": 133.5}, "sites": [["V", "2a", 0, 0, 0], ["V", "4h", 0, 0.2106, 0.5], ["V", "4i", 0.2427, 0, 0.955], ["Se", "4i", 0.3055, 0, 0.3294], ["S", "4i", 0.2112, 0, 0.6461], ["S", "8j", 0.0513, 0.2419, 0.8401]], "relaxed_in": "r²SCAN", "starting_structure": "a calculated one, made by putting other elements into a structure from the Materials Project or the Crystallography Open Database and relaxing it with the learned potential PET-OMat"}, "values": {"band_gap_eV": 0.66, "gap_type": "indirect", "valence_top_at": "Γ", "conduction_bottom_at": "zone-boundary point k = (1, 0, −0.5)", "least_direct_gap_eV": 0.93, "least_direct_gap_at": "near k = (0.14, 0.16, −0.15)"}, "ground_state": {"method": "r²SCAN", "program": "dft", "energy_above_hull_meV_per_atom": 5, "band_gap_eV": 0.18, "magnetic_order": "ferromagnetic"}, "notes_on_the_results": {"notes": ["Both edges belong to the majority spin.", "HSE06 was started in more than one way, since it can stay in whichever state of an open shell it begins with.", "The run that is given began from a filling of the orbitals that a search in PBEsol+U had found, with a U on the d or f orbitals in its semilocal first stage alone.", "It ends 1.0 meV per atom below the state that HSE06 reaches from r²SCAN's moments alone, on the same structure, though in another build of the DFT code.", "Its orbitals have less symmetry than the structure, which wasn't relaxed in that state.", "A distortion would probably widen the gap, and an edge may lie at only some of the k-points that the structure makes equivalent.", "Another state of the electrons lies only 1.0 meV per atom above this one in HSE06, and has a gap of about 0.5 eV, so the result hangs on a very small difference in energy.", "The remaining notes are on the crystal's structure and ground state.", "Calculated moments can open a gap as narrow as this crystal's in one that is really a metal, as r²SCAN's do in TaSe₂, though a real gap may also be wider."]}, "run_times": {"this_property": ["HSE06 single point with band energies (13 atoms, 3×3×3 k-mesh, bands at 11 k-points, spin-polarised): 61 s on 16 vCPUs (AMD EPYC).", "PBEsol+U single point, 6 runs (13 atoms, 16 k-points, spin-polarised): 9 s to 1.7 min each on 4 vCPUs (AMD EPYC), summing to 2.8 min.", "PBEsol+U search for the lowest filling of the orbitals (13 atoms, 16 k-points, spin-polarised, light settings): 92 s on 4 vCPUs (AMD EPYC).", "PBEsol+U single point, 2 runs (13 atoms, 16 k-points, spin-polarised): 13 to 15 s each on 4 vCPUs (AMD EPYC).", "HSE06 single point with band energies, 6 runs (13 atoms, 3×3×3 k-mesh, spin-polarised): from 4.0 min (bands at 2 k-points) to 25 min (bands at 15 k-points) on 16 vCPUs, summing to 74 min.", "Together these used 20 vCPU-hours."]}}